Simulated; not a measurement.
{"formula": "Na2(OH)Cl", "space_group": "P2_1/m", "property": "refractive index and optical absorption", "method": {"name": "r²SCAN by independent particles, moved to HSE06's gap, without excitons, local fields, phonons or spin–orbit coupling", "program": "dft", "known_error": "In our tests on 54 crystals with direct gaps over 1.2 eV, it missed the refractive index measured below the gap by 3% on average, while Abbe numbers were about a quarter too high, and absorption near the edge was often only half the measured."}, "notes": ["The remaining notes are on the crystal's structure and ground state.", "The gap in r²SCAN is typically 20 to 30% too narrow, by our tests."], "structure": {"cell": {"a": 5.832, "b": 3.634, "c": 7.267, "beta": 102.1}, "sites": [["Na", "2e", 0.189, 0.25, 0.4392], ["Na", "2e", 0.2094, 0.25, 0.8712], ["O", "2e", 0.7977, 0.25, 0.3461], ["H", "2e", 0.6304, 0.25, 0.2997], ["Cl", "2e", 0.7089, 0.25, 0.8291]], "relaxed_in": "r²SCAN", "starting_structure": "a calculated one, made by putting other elements into a structure from the Materials Project or the Crystallography Open Database and relaxing it with the learned potential PET-OMat"}, "values": {"refractive_index_at_long_wavelengths": 1.53, "electronic_permittivity": 2.35, "refractive_index_at_589_nm": 1.55, "refractive_index_at_589_nm_by_polarisation": {"along b": 1.54, "at 4° from c": 1.54, "nearly perpendicular to the bc plane": 1.56}, "birefringence_at_long_wavelengths": 0.022, "birefringence_at_589_nm": 0.022, "abbe_number": 49, "onset_of_direct_absorption_at_1_per_μm_eV": 5.74, "onset_above_band_gap_eV": 0.09, "onset_of_direct_absorption_at_10_per_μm_eV": 6.89, "direct_absorption_at_589_nm_per_μm": 0, "efficiency_of_an_ideal_solar_cell_0.5_μm_thick_by_direct_absorption_percent": 0.0}, "ground_state": {"method": "r²SCAN", "program": "dft", "energy_above_hull_meV_per_atom": 2, "magnetic_order": "none"}, "notes_on_the_results": {"notes": ["Every transition is moved up by 0.95 eV, which makes the least direct gap 5.65 eV, as in HSE06. That is also its band gap.", "The transition across r²SCAN's least direct gap, at Γ, is allowed: its Kane energy 2|p|²/m is 1.38 eV, as a mean over polarisations.", "Some polarisation reaches 1 per μm at 5.66 eV, and at 6.73 eV all of them do, a spread of 1.07 eV. The first polarisation lies along b and the last at 22° from a, 90° apart.", "Up to 13 eV, the mean ε₂, smoothed by 0.1 eV, has peaks of 3.7 at 11.1 eV and 2.9 at 12.8 eV.", "The onsets share the error of HSE06's gap. In our tests on crystals other than halides to which it gave 4 to 6 eV, HSE06 missed 14 measured band gaps by 0.4 eV on average, nearly always too narrow, and 28 edges of absorption by as much, either way."]}, "run_times": {"this_property": ["HSE06 single point with band energies (10 atoms, 36 k-points, bands at 4 k-points): 11 s on 16 vCPUs (AMD EPYC).", "r²SCAN single point with independent-particle optics (10 atoms, 100 k-points, 50-point k-mesh for the optics, 65 bands, k·p interpolation between the k-points): 23 s on 4 vCPUs (AMD EPYC).", "r²SCAN single point with independent-particle optics (10 atoms, 100 k-points, 1 k-point for the optics, 21 empty bands): 7 s on 4 vCPUs (AMD EPYC).", "Together these used 4.9 vCPU-minutes."]}}